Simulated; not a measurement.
{"formula": "K3NaS2", "space_group": "Ibam", "property": "relaxed structure and formation energy", "method": {"name": "r²SCAN+rVV10", "program": "dft"}, "notes": ["A learned potential took the relaxation's first steps, and DFT finished it. No distortion of lower symmetry was looked for, except any that an order of spins or orbitals brings, so the crystal may be unstable against one.", "The hull is built from a list of measured and predicted phases of these elements, in the same method. Most of those were relaxed by a learned potential and then loosely by DFT, which in a few left the potential's cell as it was.", "A label such as K1 counts that element's sites, in the structure's order.", "The formation energy is relative to bcc K, bcc Na and orthorhombic S₈.", "The gap in r²SCAN+rVV10 is typically 20 to 30% too narrow, by our tests."], "caution": "Some of these results are doubtful; see the notes after them.", "structure": {"cell": {"a": 7.163, "b": 14.936, "c": 6.476}, "sites": [["K", "4a", 0, 0, 0.25], ["K", "8j", 0.2012, 0.317, 0], ["Na", "4b", 0.5, 0, 0.25], ["S", "8j", 0.2193, 0.6129, 0]], "relaxed_in": "r²SCAN+rVV10", "before_relaxation": {"source": "a calculated one from the Alexandria database", "space_group": "Ibam", "cell": {"a": 7.448, "b": 14.998, "c": 6.577}, "sites": [["K", "4a", 0, 0, 0.25], ["K", "8j", 0.1818, 0.3137, 0], ["Na", "4b", 0.5, 0, 0.25], ["S", "8j", 0.2181, 0.6116, 0]]}}, "values": {"formation_energy_eV_per_atom": -1.247, "energy_above_hull_meV_per_atom": 42, "cohesive_energy_eV_per_atom": 2.92, "band_gap_eV": 2.83, "gap_is_direct": true, "least_direct_gap_eV": 2.83, "density_g_per_cm3": 1.96, "volume_Å3_per_atom": 28.87, "magnetic_order": "none", "dimensions_of_bonding": 3, "is_polar": false, "nearest_neighbours_Å": {"Na–S": 2.82, "K–S": 3.08}, "neighbours": {"K1": "4 S at 3.08 Å [KS₄ tetrahedron, angles 99 to 117°]", "K2": "4 S (1 at 3.10, 1 at 3.19 and 2 at 3.41 Å) [KS₄, with angles of 86, 107, 120 and 144°]", "Na": "4 S at 2.82 Å [NaS₄ tetrahedron]", "S": "2 Na at 2.82 Å and 6 K at 3.08 to 3.41 Å"}, "shortest_distances_of_other_pairs_Å": {"K–K": 3.24, "Na–Na": 3.24, "K–Na": 3.49}, "lowest_mixture_of_other_formulas": [{"formula": "K2S", "space_group": "Fm-3m", "share_of_atoms": 0.5, "formation_energy_eV_per_atom": -1.27, "structure_is_from": "the Materials Project"}, {"formula": "KNaS", "space_group": "Pnma", "share_of_atoms": 0.5, "formation_energy_eV_per_atom": -1.309, "structure_is_from": "the Materials Project"}], "energy_above_that_mixture_meV_per_atom": 42}, "notes_on_the_results": {"notes": ["Through its 4 S, Na shares edges with 2 Na. That count leaves out K.", "Learned potentials relaxed some other structures of this formula and put them higher, and DFT didn't calculate them, so one may still be lower. The nearest is in space group P-6m2, and is estimated to lie about 35 meV per atom higher.", "The relaxed crystal is itself among the listed phases, one from Alexandria.", "No moments survive from a start with parallel spins.", "The band gap is direct, at Γ."], "on_the_method": {"known_error": "On compounds with a large volume per atom in our tests, it missed measured formation enthalpies by 0.06 eV per atom and volumes by 1.7% on average. Its competing phases and elements may have used any of our builds. Put on one zero, their energies agreed within 0.13 meV per atom in nine of ten, but about one magnetic run in fifty ended in another state."}}, "run_times": {"relaxation_and_ground_state": ["The learned potential PET-MAD, first guess at the structure, which DFT may not use (12 atoms): 7 s on 4 vCPUs (AMD EPYC).", "r²SCAN+rVV10 single point, 2 runs (12 atoms): 24 s (32 k-points, spin-polarised) and 24 s (120 k-points) on 4 vCPUs (Intel Xeon).", "r²SCAN+rVV10 relaxation (12 atoms, 32 k-points, 6 steps): 8 s on 16 vCPUs (Intel Xeon).", "r²SCAN+rVV10 single point with band energies (12 atoms, 32 k-points, bands at 60 k-points): 7 s on 16 vCPUs (Intel Xeon).", "r²SCAN+rVV10 single point with band energies (12 atoms, 32 k-points, bands at 4 k-points): 11 s on 4 vCPUs (Intel Xeon).", "Together these used 8.4 vCPU-minutes."]}}